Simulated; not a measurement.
{"formula": "Ag2SnTeS2", "space_group": "Imm2", "property": "point defect", "of": {"defect": "Fe on Sn's site"}, "method": {"name": "HSE06 supercell at one k-point, with the atoms held where r²SCAN+rVV10 left them after a search in PBEsol, and corrected for its size", "program": "VASP 6.6.1, with our DFT code for the band gap and the permittivities, and pydefect 0.10.1 for the correction", "known_error": "Twelve levels of V to Ni in five semiconductors, none an oxide or halide, lay 0.2 eV too near the valence band on average and up to 0.75."}, "notes": ["Where Fe has a partly filled d or f shell, its levels are less sure, since its structures and spins come from semilocal functionals, and a hybrid too can misplace such a shell.", "Only the nearest neighbours are listed, so longer bonds may be left out.", "The remaining notes are on the crystal's structure and ground state.", "r²SCAN+rVV10 puts Cu's and Ag's filled d levels too high, so such a compound's gap is typically 0.6 to 1.1 eV too narrow, and can close."], "caution": "Some of these results are doubtful; see the notes after them.", "values": {"host_band_gap_eV": 0.94, "stable_charges": [0, -1], "further_charges_may_be_stable": true, "transition_levels": [{"charges": "0/-1", "above_valence_band_eV": null, "below_conduction_band_eV": null}]}, "structure": {"cell": {"a": 4.295, "b": 12.346, "c": 6.053}, "sites": [["Ag", "4d", 0, 0.3155, 0], ["Sn", "2a", 0, 0, 0.0825], ["Te", "2b", 0, 0.5, 0.284], ["S", "4d", 0, 0.1661, 0.286]], "relaxed_in": "r²SCAN+rVV10", "starting_structure": "a calculated one, made by putting other elements into a structure from the Materials Project or the Crystallography Open Database and relaxing it with the learned potential PET-OMat"}, "ground_state": {"method": "r²SCAN+rVV10", "program": "our DFT code", "energy_above_hull_meV_per_atom": 67, "magnetic_order": "none"}, "notes_on_the_results": {"notes": ["Charges from +2 to −4 were calculated, in a supercell of 48 atoms whose images lie 10.5 Å apart. There, at one mean-value k-point, away from Γ, VASP relaxed 35 defect structures with PBEsol, and then, with r²SCAN+rVV10, the best at each charge that the defect held. A relaxation stops, often at its first step in the second functional, once it is predicted to gain under 4 meV more in the first or 8 meV in the second, and that gain is counted. One that runs out of steps may have up to 50 meV left. The size correction (after Kumagai and Oba) uses a static permittivity of 10.4 to 12.3 by axis, from our DFT code's perturbation theory with r²SCAN. That functional gives this crystal a direct gap of only 0.37 eV, so the permittivity is a rough one, from a coarse k-mesh that avoids the points of high symmetry.", "VASP then ran HSE06 on five of the defect's structures and on the perfect cell, with the atoms held. Those are the states that were stable in r²SCAN or might become so, with any other spin that lay lowest in PBEsol but that neither of the two could hold, and the hybrid hasn't tested any other charge. The valence-band top is the perfect cell's highest level, moved by r²SCAN's step from its k-point to the true top, and the gap of 0.9 eV is HSE06's by our DFT code. These values leave out spin–orbit coupling, which hardly changes the ground state's gap.", "As the Fermi level rises through the gap, the defect's charge goes from 0 to −1. (0/−1) isn't settled: at a charge of 0, a further hole may well be held like the one before it, but this method can't show by how much. It isn't known whether the defect can turn positive.", "Counting from the valence-band top, the study from r²SCAN+rVV10's energies, in the same gap, has (+1/−1) at 0.12 eV.", "At a charge of −1, with five unpaired electrons and 84% of the atoms' spin on one Fe, it has 2 S at 2.21 Å and 2 Te at 2.69 Å, where Sn had 2 S at 2.39 Å and 2 Te at 2.81 Å.", "At a charge of 0, HSE06 leaves a force of 0.8 eV/Å, net of any in the perfect cell, on an atom of a localised state that misses being stable by 0.42 eV, so that state might gain up to some tenths of an eV by relaxing.", "These further numbers aren't settled. A state at a charge of −4 isn't counted, since a carrier is held only weakly or loosely, and a distortion that wasn't calculated might trap it. If it is counted, then by HSE06's own states, at +1, 0, −1, −2 and −4, (0/−1) lies 0.38 eV inside the valence band, and the uncounted state at a charge of −4 misses being stable by 1.78 eV. The energy of so spread an electron depends on the cell. At its one k-point, the perfect crystal's lowest empty level lies 0.59 eV above the conduction-band bottom, and the electron gains up to 0.10 eV by exchange with itself."]}, "run_times": {"this_property": ["Our DFT code, r²SCAN single point, 2 runs (6 atoms): 9 s (72 k-points) and 19 s (243 k-points) on 4 vCPUs.", "Our DFT code, r²SCAN single point with band energies, 5 runs (6 atoms, 135 k-points): from 8 s (bands at 8 k-points) to 14 s (bands at 5 k-points) on 4 vCPUs, summing to 51 s.", "Our DFT code, HSE06 single point with band energies (6 atoms, 135 k-points, bands at 4 k-points): 50 s on 16 vCPUs (AMD EPYC).", "Our DFT code, HSE06 single point (6 atoms, 135 k-points): 38 s on 16 vCPUs (AMD EPYC).", "Our DFT code, r²SCAN DFPT permittivity and Born charges with their ground state (6 atoms, 48 k-points): 2.9 min on 4 vCPUs (Intel Xeon 6975P-C).", "Our DFT code, r²SCAN DFPT Γ-point phonons with their ground state (6 atoms, 48 k-points): 12 min on 4 vCPUs (Intel Xeon Platinum 8488C).", "pydefect, finite-size charge corrections, 41 runs: 2 to 5 s each on 4 vCPUs, summing to 99 s.", "Its runs, timed or not, include those on the perfect crystal, and the semilocal search for the defect's structures."]}}